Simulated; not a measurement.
{"formula": "Na2Ti6O13", "space_group": "C2/m", "property": "effective masses", "method": {"name": "r²SCAN without spin–orbit coupling or phonons, as the bare bands' conductivity masses, averaged over each edge's carriers at 300 K", "program": "The DFT code and BoltzTraP2 26.3.1"}, "notes": ["A carrier's mass is the harmonic mean over directions.", "The distance to the next band is the least at one k-point, among the states within 0.1 eV of the edge.", "Values are capped at 50 mₑ. A heavier mass is only rough, and the interpolation's noise can make it far too light.", "Coordinates of k are in the reciprocal axes of the conventional cell.", "The remaining notes are on the crystal's structure and ground state.", "In a wide-gap oxide of Ti, V, Nb, Ta, Mo or W, the gap in r²SCAN is typically 0 to 15% below the measured edge of absorption, by our tests."], "caution": "Some of these results are doubtful; see the notes after them.", "values": {"electron_mass_mₑ": 9.3, "electron_masses_by_direction_mₑ": {"at 2° from a": 5.2, "along b": 8.7, "at 2° from the normal to the ab plane": "over 50"}, "electron_density_of_states_mass_mₑ": 14, "effective_density_of_conduction_states_at_300_K_per_cm3": 1.4e+21, "conduction_bottom_at": "near k = (1, 0.34, 0)", "distance_to_the_next_conduction_band_eV": 0.0, "hole_mass_mₑ": 11, "hole_masses_by_direction_mₑ": {"along b": 8.9, "at 26° from [10−1]": 9.3, "at 2° from [101]": 23}, "hole_density_of_states_mass_mₑ": 16, "effective_density_of_valence_states_at_300_K_per_cm3": 1.7e+21, "valence_top_at": "near k = (0.34, 0.41, −0.24)", "distance_to_the_next_valence_band_eV": 0.0}, "structure": {"cell": {"a": 15.103, "b": 3.727, "c": 9.204, "beta": 98.97}, "sites": [["Na", "4i", 0.4618, 0, 0.2667], ["Ti", "4i", 0.1148, 0, 0.0956], ["Ti", "4i", 0.1655, 0, 0.4356], ["Ti", "4i", 0.227, 0, 0.7696], ["O", "2a", 0, 0, 0], ["O", "4i", 0.0699, 0, 0.2917], ["O", "4i", 0.1262, 0, 0.6141], ["O", "4i", 0.1625, 0, 0.9127], ["O", "4i", 0.2407, 0, 0.2464], ["O", "4i", 0.2974, 0, 0.571], ["O", "4i", 0.3557, 0, 0.8819]], "relaxed_in": "r²SCAN", "starting_structure": "a measured one from the Crystallography Open Database"}, "ground_state": {"method": "r²SCAN", "program": "dft", "energy_above_hull_meV_per_atom": 0, "magnetic_order": "none"}, "notes_on_the_results": {"notes": ["Electrons, whose edge lies at a point near k = (1, 0.34, 0): 5.17 mₑ at 2° from a, 8.71 along b and 68 at 2° from the normal to the ab plane, with a harmonic mean of 9.29. Their density-of-states mass, with all bands and valleys, is 14.5 mₑ. At the edge's own wavevector, the next band lies 0.25 eV higher. Among the states within 0.1 eV of the edge, that vertical distance falls to zero.", "The valence band comes within 0.02 eV of its top at a point near k = (1, 0.34, 0) too."], "on_the_method": {"known_error": "We have no test on bands as narrow as its electrons' and holes', whose masses depend strongly on the functional, and whose real carriers often hop as small polarons."}}, "run_times": {"this_property": ["r²SCAN single point with band energies, 5 runs (21 atoms, 48 k-points): from 10 s (bands at 69 k-points) to 22 s (bands at 320 k-points) on 16 vCPUs (AMD EPYC), summing to 79 s.", "r²SCAN single point with band energies (21 atoms, 48 k-points, bands at 2 k-points): 11 s on 4 vCPUs (AMD EPYC).", "BoltzTraP2, band interpolation and Boltzmann transport (21 atoms, 10 bands, 459 irreducible k-points): 7 s on 4 vCPUs (AMD EPYC).", "Together these used 22 vCPU-minutes."]}}